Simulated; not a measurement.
{"formula": "CoCrF6", "space_group": "P-1", "property": "band gap", "method": {"name": "HSE06, without phonons or spin–orbit coupling", "program": "dft", "known_error": "In our tests on 44 magnetic insulators of 3d metals, HSE06 missed the measured gap, mostly an edge of absorption, by 0.7 eV on average, and was usually too wide."}, "notes": ["The least direct gap is taken within one spin.", "HSE06's band edges were sought on its k-mesh, at points where the ground state's bands lie at or near their edges, and where its own levels pointed to a narrower gap. So a place that symmetry doesn't fix is usually taken from those bands, and is only rough.", "Excitations within a partly filled d shell can absorb light far below this gap.", "Coordinates of k are in the reciprocal axes of the conventional cell.", "The remaining notes are on the crystal's structure and ground state.", "r²SCAN+U can choose the wrong magnetic order, or give one to a crystal that really has none.", "With a U, an order of the d orbitals can distort a crystal far more than it really does."], "structure": {"cell": {"a": 4.873, "b": 4.903, "c": 5.255, "alpha": 62.89, "beta": 62.55, "gamma": 60.7}, "sites": [["Co", "1a", 0, 0, 0], ["Cr", "1h", 0.5, 0.5, 0.5], ["F", "2i", 0.1208, 0.3788, 0.7535], ["F", "2i", 0.2462, 0.8736, 0.257], ["F", "2i", 0.3872, 0.7489, 0.7462]], "relaxed_in": "r²SCAN+U (U = 2.3 eV on Co and 1 eV on Cr)", "starting_structure": "a calculated one, made by putting other elements into a structure from the Materials Project or the Crystallography Open Database and relaxing it with the learned potential PET-OMat"}, "values": {"band_gap_eV": 2.57, "gap_type": "indirect, but nearly direct", "valence_top_at": "zone-boundary point k = (0.5, 0, 0.5)", "conduction_bottom_at": "near k = (0.51, 0.4, 0.4)", "least_direct_gap_eV": 2.59, "least_direct_gap_at": "zone-boundary point k = (0.5, 0.5, 0.5)", "sizes_of_the_largest_moments_within_atomic_spheres_μB": {"Co": 3.23, "Cr": 2.38}}, "ground_state": {"method": "r²SCAN+U", "program": "dft", "energy_above_hull_meV_per_atom": 0, "band_gap_eV": 0.99, "magnetic_order": "ferrimagnetic"}, "notes_on_the_results": {"notes": ["Both edges belong to the minority spin.", "The remaining notes are on the crystal's structure and ground state.", "The crystal's relaxation began in space group R-3 with 8 atoms in the primitive cell, and didn't keep that symmetry."]}, "run_times": {"this_property": ["HSE06 single point with band energies (8 atoms, 100 k-points, bands at 11 k-points, spin-polarised): 42 s on 16 vCPUs (AMD EPYC)."]}}